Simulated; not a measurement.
{"formula": "Cs2Hg3I8·H2O", "space_group": "Cm", "property": "electronic permittivity and Born charges", "method": {"name": "HSE06 perturbation theory, with the ions held, on the structure from r²SCAN+rVV10", "program": "dft", "known_error": "In our tests of HSE06 on 19 crystals without moments, the electronic permittivity was typically 2% from the measured one, and at worst 35% too low, but no tested crystal was molecular or hydrogen-bonded."}, "notes": ["The indices and the reflectance, at normal incidence, hold well below the gap and above the vibrations, and the polarisability is by Clausius and Mossotti's relation. A single permittivity is a mean over directions, and the single index and the reflectance follow from the mean electronic permittivity. The principal indices are listed lowest first, and the birefringence is their spread.", "Tensors have x along a and y in the plane of a and b, and a Born tensor is that of the atom at its site's listed position, with a row for each direction of the field. An element's sites are numbered in the structure's order.", "The structure's stability wasn't tested in HSE06.", "The values leave out spin–orbit coupling.", "The remaining notes are on the crystal's structure and ground state.", "The gap of a halide in r²SCAN+rVV10 is typically 25 to 35% too narrow, by our tests.", "With spin–orbit coupling a gap in r²SCAN+rVV10 is usually too narrow, so it needn't be nearer the real one than the gap without."], "caution": "Some of these results are doubtful; see the notes after them.", "values": {"electronic_permittivity": 4.11, "refractive_index": 2.03, "principal_refractive_indices": [2.002, 2.008, 2.072], "birefringence": 0.07, "reflectance_below_the_gap": 0.115, "electronic_polarisability_Å3_per_formula_unit": 71.0, "electronic_permittivity_tensor": [[4.1, 0, 0.13], [0, 4.03, 0], [0.13, 0, 4.2]], "born_charges_e": [{"site": "Cs", "mean": 1.35, "tensor": [[1.31, -0.03, -0.02], [0, 1.41, 0], [-0.06, -0.14, 1.32]]}, {"site": "Hg1", "mean": 2.29, "tensor": [[2.17, 0, 0.24], [0, 2.43, 0], [0.12, 0, 2.26]]}, {"site": "Hg2", "mean": 2.33, "tensor": [[2.36, 0.4, 0.06], [-0.44, 2.44, 0.09], [0.07, 0.13, 2.18]]}, {"site": "O", "mean": -1.04, "tensor": [[-1.13, 0, 0.11], [0, -1.08, 0], [0.11, 0, -0.91]]}, {"site": "H1", "mean": 0.48, "tensor": [[0.69, 0, -0.08], [0, 0.36, 0], [-0.04, 0, 0.4]]}, {"site": "H2", "mean": 0.49, "tensor": [[0.59, 0, -0.24], [0, 0.45, 0], [-0.14, 0, 0.44]]}, {"site": "I1", "mean": -1.06, "tensor": [[-0.86, 0, 0.07], [0, -0.68, 0], [0.03, 0, -1.65]]}, {"site": "I2", "mean": -1.11, "tensor": [[-1.33, 0, -0.36], [0, -0.95, 0], [-0.15, 0, -1.04]]}, {"site": "I3", "mean": -0.99, "tensor": [[-0.8, 0.01, -0.05], [-0.08, -0.76, -0.03], [-0.1, 0.07, -1.4]]}, {"site": "I4", "mean": -1.34, "tensor": [[-1.08, -0.14, 0.26], [-0.19, -2.04, -0.19], [0.25, -0.18, -0.89]]}, {"site": "I5", "mean": -1.38, "tensor": [[-1.86, -0.54, -0.13], [-0.55, -1.31, 0.23], [-0.1, 0.3, -0.96]]}]}, "structure": {"cell": {"a": 7.401, "b": 21.71, "c": 7.627, "beta": 107.65}, "sites": [["Cs", "4b", 0, 0.1235, 0], ["Hg", "2a", 0.2378, 0, 0.5642], ["Hg", "4b", 0.3556, 0.1955, 0.6394], ["O", "2a", 0.8173, 0, 0.8069], ["H", "2a", 0.6923, 0, 0.8232], ["H", "2a", 0.7929, 0, 0.6747], ["I", "2a", 0.3709, 0, 0.9392], ["I", "2a", 0.8806, 0, 0.3261], ["I", "4b", 0.0091, 0.3045, 1.0119], ["I", "4b", 0.4544, 0.0976, 0.444], ["I", "4b", 0.4495, 0.3103, 0.4946]], "relaxed_in": "r²SCAN+rVV10", "starting_structure": "a measured one from the Crystallography Open Database"}, "ground_state": {"method": "r²SCAN+rVV10", "program": "dft", "energy_above_hull_meV_per_atom": 0, "magnetic_order": "none"}, "notes_on_the_results": {"notes": ["Those differ slightly, which adds to the error of any difference between the runs, and can by itself fail a check.", "The field's first k-mesh was too coarse, so HSE06's response is from a finer one."]}, "run_times": {"this_property": ["HSE06 single point (16 atoms, 12 k-points): 35 s on 16 vCPUs (AMD EPYC).", "HSE06 DFPT permittivity and Born charges with their ground state (16 atoms, 12 k-points): 16 min on 32 vCPUs (Intel Xeon).", "r²SCAN DFPT permittivity and Born charges with their ground state (16 atoms, 12 k-points): 2.4 min on 16 vCPUs (AMD EPYC).", "r²SCAN DFPT permittivity and Born charges with their ground state (16 atoms, 36 k-points, further k-points of its own for the field's response): 68 s on 16 vCPUs (AMD EPYC).", "HSE06 DFPT permittivity and Born charges with their ground state (16 atoms, 40 k-points, further k-points of its own for the field's response): 7.7 min on 32 vCPUs (AMD EPYC).", "Together these used 14 vCPU-hours."]}}